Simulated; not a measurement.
{"formula": "KPt3AlO8", "space_group": "Cm", "property": "band gap", "method": {"name": "HSE06, without phonons or spin–orbit coupling, but for the values that name the coupling", "program": "dft", "known_error": "We have no test on such crystals, and in our tests on nine compounds of Pd, Pt or Ir without moments, none an oxide, fluoride or chloride, HSE06 missed the measured gap by 0.3 eV on average, either way."}, "notes": ["If this gap lies between the filled and the empty d levels of Pt, excitations within that shell can absorb light far below it.", "HSE06's band edges were sought on its k-mesh, at points where the ground state's bands lie at or near their edges, and where its own levels pointed to a narrower gap. So a place that symmetry doesn't fix is usually taken from those bands, and is only rough.", "The change that spin–orbit coupling makes to the gap is from HSE06 made self-consistent with it.", "Coordinates of k are in the reciprocal axes of the conventional cell."], "caution": "The crystal's structure or ground state is in some doubt; see the notes after the results.", "structure": {"cell": {"a": 14.327, "b": 3.071, "c": 9.577, "beta": 133.84}, "sites": [["K", "2a", 0, 0, 0], ["Pt", "2a", 0.1302, 0, 0.8], ["Pt", "2a", 0.6599, 0, 0.4978], ["Pt", "2a", 0.8476, 0, 0.1728], ["Al", "2a", 0.3324, 0, 0.482], ["O", "2a", 0.0383, 0, 0.3371], ["O", "2a", 0.2871, 0, 0.635], ["O", "2a", 0.3451, 0, 0.3019], ["O", "2a", 0.332, 0, 0.0163], ["O", "2a", 0.6505, 0, 0.9602], ["O", "2a", 0.6095, 0, 0.6492], ["O", "2a", 0.709, 0, 0.3484], ["O", "2a", 0.94, 0, 0.621]], "relaxed_in": "r²SCAN", "starting_structure": "a guess, made by putting other elements into another crystal's structure, and relaxing or resizing it with learned potentials"}, "values": {"band_gap_eV": 2.99, "gap_type": "indirect", "valence_top_at": "zone-boundary point k = (1, 0, 0)", "conduction_bottom_at": "near k = (0, 0.42, 0.5)", "least_direct_gap_eV": 3.09, "least_direct_gap_at": "zone-boundary point k = (1, 0, 0)", "band_gap_with_spin_orbit_eV": 3.01, "least_direct_gap_with_spin_orbit_eV": 3.15}, "ground_state": {"method": "r²SCAN", "program": "dft", "energy_above_hull_meV_per_atom": 0, "band_gap_eV": 1.66, "band_gap_with_spin_orbit_eV": 1.66, "magnetic_order": "none"}, "notes_on_the_results": {"notes": ["The remaining notes are on the crystal's structure and ground state.", "The crystal's relaxation moved far from the starting structure."]}, "run_times": {"this_property": ["HSE06 single point with band energies, 2 runs (13 atoms): 12 s (24 k-points, bands at 2 k-points) and 33 s (81 k-points, bands at 9 k-points) on 16 vCPUs (Intel Xeon).", "HSE06+SOC single point with band energies (13 atoms, 24 k-points, bands at 2 k-points): 51 s on 16 vCPUs (AMD EPYC).", "Together these used 26 vCPU-minutes."]}}